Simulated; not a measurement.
{"formula": "RbMnF4", "space_group": "P2_1/c", "property": "lattice thermal conductivity", "of": {"temperature_K": 300}, "method": {"name": "the phonons' Boltzmann equation with three-phonon, four-phonon and isotope scattering but none by spins, and wave-like tunnelling between branches, on forces from r²SCAN+U", "program": "The DFT code, phono3py 4.13 and FourPhonon 1.3, with our own scripts for the force constants", "known_error": "In our test of r²SCAN near 300 K on 7 crystals with such strongly damped phonons, it was typically a factor of 1.4 from the measured value, and mostly too low. None of those was a metal or a magnet, or held hydrogen."}, "notes": ["The conductivity is a mean over directions, for the perfect lattice as it is at 0 K, whether or not that survives to this temperature.", "The force constants were fitted to the forces in 70 randomly displaced supercells, with Born charges found by perturbation theory with PBEsol+U, on the crystal as relaxed in that, with a U of 3.9 eV on Mn.", "The forces are those of the ferromagnetic state that was calculated, at 0 K. Heat that the spins carry is left out, and so is their scattering of phonons. That scattering would lower the lattice's part, above all where the spins are disordered. In our test at 300 K, MnF₂, MnO and MnTe, and NiO and Fe₂O₃ with a U, came out at 0.7 to 1.4 times their measured conductivities, but Cr₂O₃ at 3.4 times.", "The strongest bonds set the cubic forces' share, which says little of a loosely held atom.", "The carriers' medians are weighted by the heat that each mode carries, and that of the free path needn't be the product of the other two. These medians follow whichever modes still carry the heat, so more scattering can raise them.", "Branches are counted from the lowest at each wavevector.", "The phonons' mesh has 245 wavevectors, and a listed mode's share of the heat is that of all its equivalent wavevectors together. The modes nearest Γ also stand for the longer waves that the mesh misses, so their shares, and those of the lowest frequencies, depend on the mesh. The four-phonon rates are sampled at random, so the lifetime and share of a mode that is scattered mostly that way can be far off.", "Tunnelling between branches is in the conductivity, and is left out of the shares of the heat and of the medians.", "An element's sites are numbered in the order in which the structure lists them.", "The heat capacity and the diffusivity too are the vibrations' alone.", "Wavevectors q are in the reciprocal axes of the conventional cell.", "The remaining notes are on the crystal's structure and ground state.", "In our tests on five chlorides and bromides, the gap in r²SCAN with a U was up to 1.5 eV too narrow. We have tested no fluoride, whose gap may be several eV too narrow.", "r²SCAN+U can choose the wrong magnetic order, or give one to a crystal that really has none."], "caution": "Some of these results are doubtful; see the notes after them.", "values": {"conductivity_W_per_m_K": 1.1, "conductivity_by_axis_W_per_m_K": {"a": 0.73, "b": 1.1, "c": 1.3}, "isotopically_pure_conductivity_W_per_m_K": 1.1, "conductivity_in_100_nm_grains_W_per_m_K": 1.0, "conductivity_by_axis_within_one_100_nm_grain_W_per_m_K": {"a": 0.69, "b": 1.1, "c": 1.2}, "frequency_below_which_heat_is_carried_in_100_nm_grains_cm-1": {"50%": 67, "90%": 562}, "percent_of_heat_by_the_lowest_three_branches_in_100_nm_grains": 41, "lattice_thermal_diffusivity_mm2_per_s": 0.45, "isochoric_heat_capacity_MJ_per_m3_K": 2.33, "heat_carriers": {"median_free_path_nm": 2.3, "median_speed_km_per_s": 1.9, "median_lifetime_ps": 1.5, "percent_of_heat_capacity_that_carries_half_the_heat": 2.5}, "frequency_below_which_heat_is_carried_cm-1": {"50%": 60, "90%": 557}, "percent_of_heat_by_frequency_cm-1": {"0 to 100": 64, "100 to 200": 12, "200 to 300": 6, "300 to 400": 3, "400 to 500": 1, "500 to 600": 4, "600 to 700": 9}, "percent_of_heat_by_branch": {"1": 13, "2": 20, "3": 12, "4": 3, "5": 2, "6": 2, "7 to 72": 48}, "modes_that_carry_the_most_heat": [{"branch": 3, "at": "q = (1/7, 0, 0)", "equivalent_wavevectors": 2, "frequency_cm-1": 32, "speed_km_per_s": 3.8, "lifetime_ps": 8.2, "percent_of_heat": 3.3}, {"branch": 2, "at": "q = (0, 1/7, 1/5)", "equivalent_wavevectors": 4, "frequency_cm-1": 30, "speed_km_per_s": 2.8, "lifetime_ps": 8.6, "percent_of_heat": 3.1}, {"branch": 2, "at": "q = (0, 1/7, 0)", "equivalent_wavevectors": 2, "frequency_cm-1": 13, "speed_km_per_s": 2.2, "lifetime_ps": 33, "percent_of_heat": 2.9}, {"branch": 3, "at": "q = (0, 0, 1/5)", "equivalent_wavevectors": 2, "frequency_cm-1": 41, "speed_km_per_s": 4.2, "lifetime_ps": 5.1, "percent_of_heat": 2.6}, {"branch": 3, "at": "q = (0, 1/7, 0)", "equivalent_wavevectors": 2, "frequency_cm-1": 29, "speed_km_per_s": 4.4, "lifetime_ps": 7.1, "percent_of_heat": 2.6}, {"branch": 2, "at": "q = (1/7, 1/7, 0)", "equivalent_wavevectors": 4, "frequency_cm-1": 26, "speed_km_per_s": 2.5, "lifetime_ps": 8.2, "percent_of_heat": 2.1}, {"branch": 1, "at": "q = (0, 0, 1/5)", "equivalent_wavevectors": 2, "frequency_cm-1": 18, "speed_km_per_s": 2.1, "lifetime_ps": 14, "percent_of_heat": 1.7}, {"branch": 2, "at": "q = (1/7, 0, 0)", "equivalent_wavevectors": 2, "frequency_cm-1": 19, "speed_km_per_s": 2.4, "lifetime_ps": 7.5, "percent_of_heat": 1.2}], "heat_capacity_weighted_anharmonic_linewidth_percent_of_frequency": 5.5, "cubic_forces_at_classical_thermal_displacements_percent_of_harmonic": 21, "four_phonon_percent_of_heat_carrying_phonons_scattering": 24, "tunnelling_percent_of_conductivity": 36}, "structure": {"cell": {"a": 6.018, "b": 7.799, "c": 7.845, "beta": 90.85}, "sites": [["Rb", "4e", 0.4819, 0.2051, 0.247], ["Mn", "2a", 0, 0, 0], ["Mn", "2c", 0, 0, 0.5], ["F", "4e", 0.08, 0.515, 0.2329], ["F", "4e", 0.0997, 0.2305, 0.0014], ["F", "4e", 0.2857, 0.5533, 0.9473], ["F", "4e", 0.2848, 0.5668, 0.5461]], "relaxed_in": "r²SCAN+U (U = 1.7 eV on Mn)", "starting_structure": "a measured one from the Crystallography Open Database"}, "ground_state": {"method": "r²SCAN+U", "program": "dft", "energy_above_hull_meV_per_atom": 0, "magnetic_order": "ferromagnetic", "kind_of_order_is_decided_in_this_method": false}, "notes_on_the_results": {"notes": ["The conductivity would be 26% higher without four-phonon scattering, and unchanged in the relaxation-time approximation.", "Our own correction for the longest sound waves, which phono3py's mesh samples poorly, gives 7% of the conductivity.", "The grains' walls are taken to scatter every phonon. The conductivity in grains includes 0.38 W/(m K) of tunnelling, which was calculated again with the walls' scattering added to the modes' widths. The values by axis within one grain include tunnelling.", "Tunnelling isn't calculated again for the mean values without four-phonon scattering and with one isotope of each element, but is held at 0.38 W/(m K).", "By the fitted force constants, the lowest optical mode at Γ is 30 cm⁻¹, with 82% of its kinetic energy on F (45% on F1 and 35% on F2) and 18% on Rb; and the lowest mode of the waves that double the cell, at q = (1/2, 0, 0), is 26 cm⁻¹, with 73% of its kinetic energy on F (39% on F1 and 31% on F2) and 27% on Rb. Under 40 cm⁻¹ the fit can be off by tens of cm⁻¹, and can hide a weak instability. A mode can be low because its atoms are heavy, so these shares needn't show which atom is held most loosely.", "At 300 K its phonons are strongly damped. Heat then also shifts their frequencies, which is left out, and can change the value by a third or more.", "A separate calculation of its harmonic spectrum, by frozen waves, found no imaginary mode at its own wavevectors.", "The remaining notes are on the crystal's structure and ground state.", "The magnetic order is undecided, since the lowest states are too close to rank with confidence."]}, "run_times": {"this_property": ["Drawing of randomly displaced supercells: 3 s on 4 vCPUs (AMD EPYC).", "r²SCAN+U single point, 74 runs (spin-polarised): from 17 s (72 atoms, 4 k-points) to 1.8 min (120 atoms, 2×2×2 k-mesh) on 16 vCPUs, summing to 45 min.", "PBEsol+U single point, 4 runs (24 atoms, spin-polarised): from 15 s (16 k-points, light settings) to 22 s (24 k-points) on 4 vCPUs (AMD EPYC), summing to 74 s.", "PBEsol+U single point (24 atoms, 112 k-points, spin-polarised): 25 s on 16 vCPUs (AMD EPYC).", "PBEsol+U search for the lowest filling of the orbitals, 2 runs (24 atoms, 8 k-points, spin-polarised, light settings): 15 to 25 s each on 4 vCPUs (AMD EPYC).", "PBEsol+U relaxation (24 atoms, 24 k-points, spin-polarised, 6 steps): 14 s on 16 vCPUs (AMD EPYC).", "PBEsol+U single point with band energies, 2 runs (24 atoms, 112 k-points, spin-polarised): 26 s (bands at 31 k-points) and 31 s (bands at 77 k-points) on 16 vCPUs (AMD EPYC).", "PBEsol+U DFPT permittivity and Born charges with their ground state (24 atoms, 48 k-points, further k-points of its own for the field's response, spin-polarised): 74 s on 16 vCPUs (AMD EPYC).", "phono3py and FourPhonon, phonon Boltzmann transport with three-phonon scattering and randomly sampled four-phonon processes, after a fit of force constants to given forces (24 atoms, 245 three-phonon q-points): 6.8 min on 16 vCPUs (Intel Xeon).", "Together these used 15 vCPU-hours."]}}